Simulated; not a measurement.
{"title": "H₂O breaking the last Si–O back bond of (*O)SiF₃, on amorphous Si₂N₂O with 1.7 NH₂, 3.4 OH and 3.4 NH per nm² (after 2 HF), at site 1", "sort": "cleavage of the last back bond", "process": "chemical etching, by neutral molecules or atoms in a vacuum, with no ions, light or solvent", "equation": "(*O)SiF₃ + H₂O(g) → *OH + SiF₃(OH)(g)", "notation": "A star marks an atom that is bound to the rest of the solid, a dot a dangling bond, and (g) one molecule or atom in the gas.", "surface": "amorphous Si₂N₂O with 1.7 NH₂, 3.4 OH and 3.4 NH per nm². On the reacting Si atom, F took the place of OH. The surface had already been through (*NH)₂(*O)SiF + HF(g) → (*NH)(*O)SiF₂ + *NH₂. Then came (*NH)(*O)SiF₂ + HF(g) → (*O)SiF₃···*NH₂. Each earlier step gave the lowest such product that a search found, whatever its barrier. The reacting atom also has a dative bond to *NH₂, which the step's equation leaves out. The values are those of this slab's site 1 alone, and a glass's other sites can differ widely, even with the same formula.", "molecules": ["H₂O, water"], "series": [{"series": "A molecule breaks one of a surface atom's bonds (the proton's relay: none; the surface: amorphous Si₂N₂O with 1.7 NH₂, 3.4 OH and 3.4 NH per nm²; the site: 1; the bond: to *O (a back bond); the atom's end groups: F₃; the atom's bonds to the solid: 1; the earlier steps: 2 × HF)", "what_changes": "the etchant", "here": "H₂O"}, {"series": "A molecule breaks one of a surface atom's bonds (the etchant: H₂O; the proton's relay: none; the atom's end groups: F₃; the atom's bonds to the solid: 1; the earlier steps: 2 × HF; the kind of bond: one to the solid)", "what_changes": "the surface and its site", "here": "amorphous Si₂N₂O with 1.7 NH₂, 3.4 OH and 3.4 NH per nm²; site 1; (*O)SiF₃; bond to *O (a back bond)"}, {"series": "A molecule breaks one of a surface atom's bonds (the etchant: H₂O; the proton's relay: none; the surface: amorphous Si₂N₂O with 1.7 NH₂, 3.4 OH and 3.4 NH per nm²; the site: 1; the atom's end groups at first: F; the kind of bond: one to the solid; the earlier steps' gas: HF)", "what_changes": "the number of earlier steps on that atom, and where an atom has unlike bonds the one that breaks", "here": "2, (*O)SiF₃, bond to *O (a back bond)"}], "method": {"slab": "The slab was cut from a glass that learned NEP potentials quenched from the melt, and that r²SCAN+rVV10 relaxed to zero stress. Its lower part is held, and the cut bonds there are capped with H. The learned PET-MAD-S 1.6 annealed both the glass and the slab's top, and r²SCAN+rVV10 then chose among several forms. For this record DFT relaxed all but the 43 held atoms of the slab's 118 (Si₃₅N₃₈H₂₅O₁₇F₃), in a periodic cell of 10.92 by 10.79 Å at 90° (1.18 nm²) that is 27.5 Å high. The cell's sides and the held atoms' places were set beforehand, with our DFT code, another plane-wave PAW code.", "dft": "Plane-wave PAW DFT in VASP 6.6.1, with a cutoff of 500 eV, the Γ point alone, Gaussian smearing of 0.01 eV and a dipole correction. Each gas is one molecule in a box, at the same cutoff. The PAW datasets are VASP's F_GW_new, H_GW, N_GW_new, O_GW_new and Si, whose projectors are applied in real space on slabs. Structures were converged on r²SCAN+rVV10's own forces, to 0.03 eV/Å unless a doubt says otherwise, by our optimiser, in which a learned potential only chooses the next point. Each energy is then a single point from a fresh start, with its total moment held at a whole number. Where a closed shell on a slab had orbitals that polarise easily, or a narrow gap, a start with opposed moments was tried too, and a triplet if that won, if the gap was narrow or, in r²SCAN+rVV10, if one atom had filled and empty levels close together. A molecule with a small gap was tried at other total moments. Other methods began from r²SCAN+rVV10's moments, and on a slab kept an open shell's total. The lowest state is given, and that search can miss a lower one. The values in HSE06-D3(BJ), rev-vdW-DF2 and RPBE are such single points on r²SCAN+rVV10's structures, and not those methods' own minima or saddles. RPBE has no dispersion term, so can put a state that dispersion binds, as it does a large adsorbed molecule, far too high. The values on a finer k-mesh are single points on the same structures. Short launches in RPBE start each run, seed its spins, and print the charges of r²SCAN+rVV10's orbitals, which they then hold still. Their energies and forces, of which VASP can warn, aren't used. HSE06's exact exchange is on VASP's coarser grid (PRECFOCK = Fast), which by an estimate puts about 1% of such cases off by 0.02 to 0.05 eV, or over 10% of a small value.", "search": "Paths were searched with the potential PET-MAD (PET-MAD-S 1.6, learned from r²SCAN without spin), with D3(BJ) added. From 1 choice of reacting atoms it relaxed 180 poses with the bonds half made, tried to climb from 9 of them to saddles, and drove the bonds from 16 other starts, and found 9 paths, repeats included. 5 of the lowest paths were then tried in DFT. The record gives one that runs downhill from the gas if there is one, and otherwise the lowest, preferring those without side reactions. Each saddle has a negative curvature in DFT, and was followed down on both sides. A lower path, or another reaction altogether, may exist. Any barrier between the gas and the path's start wasn't searched for in DFT. Beside those counts, a second search from 29 new starts, with another learned potential, offered DFT no further path. The lowest product was also sought by a second search, from new starts.", "zero_point_terms": "They are harmonic, from the vibrations of 13 atoms at and around the reacting bonds, with all the others held. DFT's are from central differences of 0.03 Å, which soften the turning of an X–H, so that a free H₂'s or HF's reads up to about 200i cm⁻¹. "}, "known_errors": ["Where 17 saddles from the same search were set against experiments, mostly for small molecules on silicon and metals, r²SCAN+rVV10's energy from the gas was off by 0.38 eV on average (70% of their mean size), and too low in 16. Against seven measured activation energies of eliminations from silanes, halodisilanes and germanes in the gas, r²SCAN+rVV10 with zero-point terms was off by 0.18 eV on average (8%), and missed our mark on the changes between like reactions (0.28 eV off, or about 100% of their mean size). On those molecules ωB97M-V (7%) and CCSD(T) (5%) met our marks. The highest step of one atom's removal didn't predict the measured activation energies of eight whole etches of Si and SiO₂, and missed our mark. Three of those, all by halogens or their atoms, had a stage for which no path to a stable product was found, and the other five were off by 0.8 eV on average (about 80%). These checks, and any counts of repeated searches, are from calculations in our DFT code, another code. The quickest 26 of 28 steps that were searched afresh in both codes had the same sort of outcome, though in one a search found only a part of the path. Their r²SCAN+rVV10 barriers and other energies differed by a mean 0.018 eV (under 2%), and by at most 0.05 eV but for two reaction energies (0.13 and 0.28 eV), whose searches probably found different products. The other 2 weren't compared.", "In a random 44 steps with a whole barrier, a harder search from another seed moved that by a mean 0.04 eV (3%), and lowered no highest saddle by over 0.05 eV, but in two it found only a barrier 0.3 or 0.5 eV (5 or 48%) higher. Of eight with a partial or stray path, it lowered one by 1.05 eV (75% of those barriers' mean). Of 11 with no barrier, it gave a saddle in one. ", "Energies are electronic ones, extrapolated to no smearing, with no zero-point, thermal or entropy terms and no spin–orbit coupling. They hold for this slab and coverage, and the slab's size wasn't varied for this case.", "A surface that earlier steps prepared may not be in its lowest form. "], "doubts": ["This is one patch of 1.2 nm² of one glass, whose sites differ from each other and from other patches'. Its top has tetrahedra that share an edge, which may be unusually reactive.", "Some of these results are doubtful; see the notes after them."], "reacting_bonds": {"mechanism_searched": "The reacting Si atom gains OH, and the O atom from which it parts gains H.", "site_and_mechanism": "directly", "bonds_to_form": ["Si82–O119", "O69–H120"], "bonds_to_break": ["O119–H120", "Si82–O69"], "bonds_free_to_break_or_stay": ["Si82–N85"]}, "outcome": "Two saddles were found on the path.", "values": [{"quantity": "barrier", "definition": "The energy of saddle 1 less that of the adsorbed complex. It's the path's largest rise from a minimum to a later saddle. The path itself starts 1.17 eV above the latter, and no barrier between those two was calculated.", "eV": {"r²SCAN+rVV10": 1.66, "HSE06-D3(BJ)": 1.76, "rev-vdW-DF2": 1.62, "RPBE": 1.93, "r²SCAN+rVV10 on a finer k-mesh": 1.65}, "agreement": "The slab's 3 methods with dispersion span 0.14 eV, or 8% of r²SCAN+rVV10's value.", "zero_point_term_to_add_eV": {"r²SCAN+rVV10": -0.08}}, {"quantity": "saddle's energy from the gas", "definition": "The energy of saddle 1 less that of the reactants apart. It's negative where the saddle lies below the gas's level.", "eV": {"r²SCAN+rVV10": 0.78, "HSE06-D3(BJ)": 0.91, "rev-vdW-DF2": 0.8, "RPBE": 1.37, "r²SCAN+rVV10 on a finer k-mesh": 0.77}, "agreement": "The slab's 3 methods with dispersion agree on the sign, and span 0.13 eV, or 17% of r²SCAN+rVV10's value. RPBE, without dispersion, has the same sign as r²SCAN+rVV10.", "zero_point_term_to_add_eV": {"r²SCAN+rVV10": 0.04}}, {"quantity": "reverse barrier", "definition": "The energy of saddle 1 less that of intermediate 2. It's the largest such rise on the way back from the path's end.", "eV": {"r²SCAN+rVV10": 1.8, "HSE06-D3(BJ)": 1.87, "rev-vdW-DF2": 1.79, "RPBE": 2.62, "r²SCAN+rVV10 on a finer k-mesh": 1.8}, "agreement": "The slab's 3 methods with dispersion span 0.08 eV, or 4% of r²SCAN+rVV10's value.", "zero_point_term_to_add_eV": {"r²SCAN+rVV10": -0.01}}, {"quantity": "adsorption energy", "definition": "The energy of the adsorbed complex less that of the reactants apart. It's negative where the gas binds, before it reacts. Only places near the reacting sites were searched.", "eV": null, "withheld_because": ["In the adsorbed state one of the surface's protons has also moved to another atom."]}, {"quantity": "reaction energy", "definition": "The energy of the products apart less that of the reactants apart. It's negative where the step releases energy. The surface after was relaxed from this path's end, and may not be in its lowest form.", "eV": {"r²SCAN+rVV10": -0.2, "HSE06-D3(BJ)": -0.17, "rev-vdW-DF2": -0.24, "RPBE": -1.12, "r²SCAN+rVV10 on a finer k-mesh": -0.2}, "agreement": "The slab's 3 methods with dispersion agree on the sign, and span 0.07 eV, or 35% of r²SCAN+rVV10's value. RPBE, without dispersion, has the same sign as r²SCAN+rVV10.", "zero_point_term_to_add_eV": {"r²SCAN+rVV10": 0.01}}, {"quantity": "reaction energy to the lowest product found", "definition": "The same equation's energy, to the lowest product of a separate search over sites and conformers, which a learned potential proposed and DFT relaxed. No path to that product was calculated. This case's series take this value. Its route or site: directly. In it O69 is bonded to H120 and Si64; N85 is bonded to H118, H99 and Si73; H120 is bonded to O69.", "eV": {"r²SCAN+rVV10": -0.31, "HSE06-D3(BJ)": -0.29, "rev-vdW-DF2": -0.36, "RPBE": -1.21, "r²SCAN+rVV10 on a finer k-mesh": -0.31}, "agreement": "The slab's 3 methods with dispersion agree on the sign, and span 0.07 eV, or 23% of r²SCAN+rVV10's value. RPBE, without dispersion, has the same sign as r²SCAN+rVV10."}, {"quantity": "reaction energy before anything leaves", "definition": "The energy of the path's end less that of the reactants apart.", "eV": {"r²SCAN+rVV10": -0.95, "HSE06-D3(BJ)": -0.9, "rev-vdW-DF2": -0.9, "RPBE": -1.17, "r²SCAN+rVV10 on a finer k-mesh": -0.95}, "agreement": "The slab's 3 methods with dispersion agree on the sign, and span 0.05 eV, or 5% of r²SCAN+rVV10's value. RPBE, without dispersion, has the same sign as r²SCAN+rVV10.", "zero_point_term_to_add_eV": {"r²SCAN+rVV10": 0.06}}, {"quantity": "desorption energy of what leaves", "definition": "The energy of the products apart less that of the path's end. It includes the surface's relaxation afterwards, and no barrier to it was searched for.", "eV": {"r²SCAN+rVV10": 0.75, "HSE06-D3(BJ)": 0.72, "rev-vdW-DF2": 0.66, "RPBE": 0.05, "r²SCAN+rVV10 on a finer k-mesh": 0.75}, "agreement": "The slab's 3 methods with dispersion agree on the sign, and span 0.09 eV, or 12% of r²SCAN+rVV10's value. RPBE, without dispersion, has the same sign as r²SCAN+rVV10.", "zero_point_term_to_add_eV": {"r²SCAN+rVV10": -0.04}}], "rate_constants": {"about": "log₁₀ of rates in s⁻¹ over one saddle at one site, by harmonic transition-state theory. Each takes its method's energies, and r²SCAN+rVV10's quantum vibrations of the atoms that the zero-point terms cover, with those under 50 cm⁻¹ raised to that. The spread is that of the methods with dispersion. It isn't the whole error, since tunnelling, other paths, anharmonic motion and the other atoms' entropy are left out. None is given where a barrier is too low for the theory, or from a molecule that the method binds by under 3kT. They haven't been checked against measurements, and aren't rates of growth or etching.", "tables": [{"of": "From the gas over saddle 1. It's for a free site and an ideal gas at 1 Torr, and holds while adsorbed molecules mostly desorb again. None is given where they would mostly fill the site. ", "rates": [{"celsius": 250, "log10_per_second": {"r²SCAN+rVV10": -5.7, "HSE06-D3(BJ)": -7.0, "rev-vdW-DF2": -6.0, "RPBE": -11.5}, "spread_in_decades": 1.3}, {"celsius": 600, "log10_per_second": {"r²SCAN+rVV10": -2.6, "HSE06-D3(BJ)": -3.3, "rev-vdW-DF2": -2.7, "RPBE": -6.0}, "spread_in_decades": 0.7}]}, {"of": "From the adsorbed complex over saddle 1. The molecule can desorb instead, so this doesn't rank gases by how readily they react.", "rates": [{"celsius": 25, "log10_per_second": {"r²SCAN+rVV10": -14.9, "HSE06-D3(BJ)": -16.5, "rev-vdW-DF2": -14.2, "RPBE": -19.5}, "spread_in_decades": 2.3}, {"celsius": 250, "log10_per_second": {"r²SCAN+rVV10": -3.6, "HSE06-D3(BJ)": -4.5, "rev-vdW-DF2": -3.2, "RPBE": -6.2}, "spread_in_decades": 1.3}, {"celsius": 600, "log10_per_second": {"r²SCAN+rVV10": 2.4, "HSE06-D3(BJ)": 1.8, "rev-vdW-DF2": 2.6, "RPBE": 0.8}, "spread_in_decades": 0.8}]}, {"of": "Backwards from intermediate 2 over saddle 1. The molecule can desorb instead, so this doesn't rank gases by how readily they react. ", "rates": [{"celsius": 25, "log10_per_second": {"r²SCAN+rVV10": -19.7, "HSE06-D3(BJ)": -21.0, "rev-vdW-DF2": -19.5, "RPBE": -33.5}, "spread_in_decades": 1.5}, {"celsius": 250, "log10_per_second": {"r²SCAN+rVV10": -7.0, "HSE06-D3(BJ)": -7.7, "rev-vdW-DF2": -6.9, "RPBE": null}, "spread_in_decades": 0.8}, {"celsius": 600, "log10_per_second": {"r²SCAN+rVV10": -0.3, "HSE06-D3(BJ)": -0.8, "rev-vdW-DF2": -0.3, "RPBE": null}, "spread_in_decades": 0.5}]}]}, "notes": ["Where two minima follow each other on the path, the saddle between them wasn't located. They can differ in conformation or in bonding."], "states": {"about": "All of these are r²SCAN+rVV10's, unless a key names another method. An atom's number is its place in the cell, and a bonded neighbour is any atom within about 1.3 times the sum of the covalent radii, which at a saddle can be a mere contact. Energies count from the surface before the step, with any arriving gas far away. An imaginary wavenumber is from DFT's curvature along a direction that the optimiser's model gave, so its size is roughly a lower limit. Stiff vibrations are the harmonic ones above 1300 cm⁻¹, of the atoms around the reacting bonds alone. A slab's gap and edges are those of the whole thin slab at its k-points, surface states and underside included, so they aren't the material's own. Where a molecule has no bound empty level, its LUMO is a state of its box. The dipole is the whole cell's, and is positive where its positive end is on top. Bader's charges are from VASP's smooth valence density, in basins that critic2 found, and in tests lay up to 0.23 e from those of our DFT code (about 6% of Si's, and 10% of H's). ", "in_order": [{"state": "the surface before the step", "is": "a minimum", "lengths_Å": {"Si82–O69": 1.69, "Si82–N85": 1.88}, "stiff_vibrations_per_cm": [1437, 1597, 2079, 3444], "bonded_neighbours_Å": {"O69": "Si64 1.62, Si82 1.69", "Si82": "F115 1.60, F114 1.65, F117 1.65, O69 1.69, N85 1.88", "N85": "H118 1.02, H99 1.11, Si73 1.77, Si82 1.88"}, "bader_charges_e": {"O69": -1.62, "Si82": 3.27, "N85": -1.79}, "gap_eV": {"r²SCAN+rVV10": 4.47, "HSE06-D3(BJ)": 5.28}, "band_edges_from_the_vacuum_eV": {"r²SCAN+rVV10": {"highest_filled": -5.82, "lowest_empty": -1.35}, "HSE06-D3(BJ)": {"highest_filled": -6.49, "lowest_empty": -1.2}}, "dipole_e_Å": -0.26, "angles_deg": {"Si82–O69–Si64": 126}}, {"state": "the arriving gas", "is": "a molecule of H₂O", "lengths_Å": {"O119–H120": 0.96}, "stiff_vibrations_per_cm": [1629, 3778, 3882], "bonded_neighbours_Å": {"O119": "H120 0.96, H121 0.96", "H120": "O119 0.96"}, "bader_charges_e": {"O119": -1.25, "H120": 0.62}, "homo_lumo_gap_eV": {"r²SCAN+rVV10": 7.19, "HSE06-D3(BJ)": 7.95}}, {"state": "the adsorbed complex", "is": "a minimum off the path, the lowest that was found with the gas whole, which may lie at another site", "energy_eV": -0.88, "lengths_Å": {"O119–H120": 0.98, "H120–F117": 1.79, "O119–H112": 2.0}, "stiff_vibrations_per_cm": [1651, 3138, 3497, 3549, 3846], "bonded_neighbours_Å": {"H112": "N111 1.02", "F117": "Si82 1.71", "O119": "H121 0.96, H120 0.98", "H120": "O119 0.98"}, "bader_charges_e": {"H112": 0.49, "F117": -0.86, "O119": -1.32, "H120": 0.69, "sum over the atoms from the gas": 0.0}, "gap_eV": {"r²SCAN+rVV10": 4.46, "HSE06-D3(BJ)": 5.28}, "dipole_e_Å": -0.1, "other_bonds_since_the_reactants": "N81–H99 formed, and N85–H99 parted"}, {"state": "the path's start", "is": "a minimum", "energy_eV": 0.29, "lengths_Å": {"Si82–O119": 2.0, "O69–H120": 2.32, "O119–H120": 0.98, "Si82–O69": 1.78, "Si82–N85": 1.82}, "other_bonds_since_the_reactants": "N81–H99 formed, and N85–H99 parted"}, {"state": "saddle 1", "is": "a saddle", "energy_eV": 0.78, "lengths_Å": {"Si82–O119": 1.83, "O69–H120": 1.33, "O119–H120": 1.13, "Si82–O69": 2.21, "Si82–N85": 1.82}, "angles_deg": {"H120–O119–Si82": 84, "O69–Si82–O119": 69, "N85–Si82–O119": 91, "O119–H120–O69": 141, "Si82–O69–H120": 66}, "imaginary_wavenumber_per_cm": 649, "stiff_vibrations_per_cm": [1314, 1456, 1847, 2874, 3440, 3693], "bonded_neighbours_Å": {"O69": "Si64 1.60, Si82 2.21", "Si82": "F117 1.63, F115 1.64, F114 1.68, N85 1.82, O119 1.83, O69 2.21", "N85": "H118 1.02, Si73 1.71, Si82 1.82", "O119": "H121 0.97, H120 1.13, Si82 1.83", "H120": "O119 1.13"}, "bader_charges_e": {"O69": -1.53, "Si82": 3.26, "N85": -1.92, "O119": -1.39, "H120": 0.66}, "gap_eV": {"r²SCAN+rVV10": 4.45, "HSE06-D3(BJ)": 5.27}, "dipole_e_Å": -0.34, "other_bonds_since_the_reactants": "N81–H99 formed, and N85–H99 parted"}, {"state": "intermediate 1", "is": "a minimum", "energy_eV": -0.24, "lengths_Å": {"Si82–O119": 1.68, "O69–H120": 0.99, "O119–H120": 1.69, "Si82–O69": 3.27, "Si82–N85": 1.88}, "other_bonds_since_the_reactants": "N81–H99 formed, and N85–H99 parted"}, {"state": "saddle 2", "is": "a saddle", "energy_eV": -0.13, "lengths_Å": {"Si82–O119": 1.67, "O69–H120": 0.98, "O119–H120": 1.7, "Si82–O69": 3.34, "Si82–N85": 1.95}, "angles_deg": {"H120–O119–Si82": 105, "O69–Si82–O119": 52, "N85–Si82–O119": 89, "O119–H120–O69": 160, "Si82–O69–H120": 41}, "imaginary_wavenumber_per_cm": 806, "stiff_vibrations_per_cm": [1303, 1535, 1575, 3367, 3395, 3742], "bonded_neighbours_Å": {"O69": "H120 0.98, Si64 1.61", "Si82": "F117 1.61, F115 1.61, F114 1.67, O119 1.67, N85 1.95", "N85": "H118 1.02, H99 1.33, Si73 1.76, Si82 1.95", "O119": "H121 0.97, Si82 1.67", "H120": "O69 0.98"}, "bader_charges_e": {"O69": -1.49, "Si82": 3.26, "N85": -1.82, "O119": -1.44, "H120": 0.67}, "gap_eV": {"r²SCAN+rVV10": 4.48, "HSE06-D3(BJ)": 5.28}, "dipole_e_Å": -0.43, "other_bonds_since_the_reactants": "N81–H99 formed, and N85–H99 parted"}, {"state": "intermediate 2", "is": "a minimum", "energy_eV": -1.02, "lengths_Å": {"Si82–O119": 1.58, "O69–H120": 0.97, "O119–H120": 3.77, "Si82–O69": 4.37, "Si82–N85": 3.45}, "stiff_vibrations_per_cm": [1539, 2727, 3485, 3621, 3658], "bonded_neighbours_Å": {"O69": "H120 0.97, Si64 1.62", "Si82": "F117 1.57, F115 1.58, F114 1.58, O119 1.58", "N85": "H118 1.01, H99 1.01, Si73 1.70", "O119": "H121 1.02, Si82 1.58", "H120": "O69 0.97"}, "bader_charges_e": {"O69": -1.48, "Si82": 3.27, "N85": -1.71, "O119": -1.53, "H120": 0.68}, "gap_eV": {"r²SCAN+rVV10": 4.45, "HSE06-D3(BJ)": 5.2}, "dipole_e_Å": -0.2}, {"state": "the path's end", "is": "a minimum", "energy_eV": -0.95, "lengths_Å": {"Si82–O119": 1.59, "O69–H120": 0.99, "O119–H120": 3.23, "Si82–O69": 4.53, "Si82–N85": 3.55}, "stiff_vibrations_per_cm": [1558, 3007, 3112, 3339, 3518], "bonded_neighbours_Å": {"O69": "H120 0.99, Si64 1.59", "Si82": "F114 1.57, F115 1.58, F117 1.58, O119 1.59", "N85": "H118 1.02, H99 1.02, Si73 1.73", "O119": "H121 1.00, Si82 1.59", "H120": "O69 0.99"}, "bader_charges_e": {"O69": -1.53, "Si82": 3.27, "N85": -1.65, "O119": -1.52, "H120": 0.69}, "gap_eV": {"r²SCAN+rVV10": 4.28, "HSE06-D3(BJ)": 4.93}, "dipole_e_Å": -0.06}, {"state": "the surface after the step", "is": "a minimum", "lengths_Å": {"O69–H120": 1.0}, "stiff_vibrations_per_cm": [1552, 3038, 3251, 3532], "bonded_neighbours_Å": {"O69": "H120 1.00, Si64 1.59", "N85": "H118 1.01, H99 1.03, Si73 1.74", "H120": "O69 1.00"}, "bader_charges_e": {"O69": -1.55, "N85": -1.66, "H120": 0.71}, "gap_eV": {"r²SCAN+rVV10": 4.27, "HSE06-D3(BJ)": 4.85}, "band_edges_from_the_vacuum_eV": {"r²SCAN+rVV10": {"highest_filled": -5.04, "lowest_empty": -0.76}, "HSE06-D3(BJ)": {"highest_filled": -5.7, "lowest_empty": -0.85}}, "dipole_e_Å": 0.26}, {"state": "the leaving gas", "is": "a molecule of SiHOF₃", "lengths_Å": {"Si82–O119": 1.6}, "stiff_vibrations_per_cm": [3871], "bonded_neighbours_Å": {"Si82": "F114 1.56, F117 1.57, F115 1.57, O119 1.60", "O119": "H121 0.96, Si82 1.60"}, "bader_charges_e": {"Si82": 3.28, "O119": -1.44}, "homo_lumo_gap_eV": {"r²SCAN+rVV10": 8.53, "HSE06-D3(BJ)": 9.32}}]}, "structures": {"about": "Positions in Å of the reacting groups and the atoms that hold them, with the vacuum along +z. The minima and saddles are r²SCAN+rVV10's. The slab is periodic in its plane, so two bonded atoms may be printed a cell apart.", "the path's start": "Si64 3.83 3.40 13.76; O69 3.66 4.81 14.51; Si73 1.47 7.46 14.78; Si82 3.31 4.97 16.25; N85 2.22 6.39 15.87; H99 0.76 5.18 15.71; F114 4.56 3.91 16.74; F115 2.21 3.73 16.26; F117 3.10 5.34 17.86; H118 2.00 6.78 16.78; O119 4.91 6.17 16.37; H120 5.33 6.08 15.49; H121 5.44 5.64 16.99", "saddle 1": "Si64 3.81 3.42 13.74; O69 3.60 4.86 14.41; Si73 1.44 7.45 14.81; Si82 3.19 5.06 16.58; N85 2.13 6.40 15.97; H99 0.70 5.16 15.73; F114 4.33 3.90 17.00; F115 2.07 3.85 16.47; F117 3.01 5.56 18.11; H118 1.85 6.86 16.84; O119 4.69 5.99 16.11; H120 4.51 5.56 15.08; H121 5.45 5.54 16.52", "saddle 2": "Si64 3.66 3.44 13.56; O69 3.22 4.97 13.85; Si73 1.38 7.53 14.82; Si82 3.17 5.38 17.16; N85 1.92 6.40 16.06; H99 1.05 5.45 15.71; F114 4.28 4.54 18.09; F115 2.26 4.07 16.97; F117 2.76 6.33 18.39; H118 1.43 6.85 16.84; O119 4.39 5.78 16.08; H120 3.77 5.40 14.54; H121 5.24 5.44 16.38", "the path's end": "Si64 3.70 3.46 13.60; O69 3.45 5.02 13.80; Si73 1.40 7.57 14.77; Si82 4.35 4.98 18.24; N85 2.37 6.48 15.71; H99 1.82 5.64 15.93; F114 5.16 4.48 19.49; F115 3.49 3.76 17.71; F117 3.28 6.02 18.75; H118 2.68 6.89 16.59; O119 5.23 5.70 17.13; H120 3.20 5.49 14.63; H121 6.22 5.54 17.03"}, "notes_on_the_results": {"doubts": ["The path's start lies 1.17 eV above the adsorbed complex. No path up to it was converged, so a higher saddle may lie there.", "By the adsorbed complex, N85–H99 parted too. The equation doesn't show that, and the energies include it.", "The search also met a form of this surface that is 0.3 eV lower in r²SCAN+rVV10, in which the dative NH₂ has passed a proton to a neighbouring NH₂. So the site as described, from which the energies count, is only metastable."]}, "run_times": ["r²SCAN+rVV10 relaxation in VASP, with the learned potential PET-MAD choosing the steps (114 atoms): 455 s on 16 vCPUs (AMD EPYC).", "r²SCAN+rVV10 single point in VASP, after a rough start in RPBE, 34 runs (114 to 121 atoms): 161 to 550 s each on 32 vCPUs (AMD EPYC, Intel Xeon).", "search for the lowest product with the learned potential PET-MAD and D3(BJ), 4 runs (116 to 121 atoms): 310 to 733 s each on 16 vCPUs (AMD EPYC, Intel Xeon).", "r²SCAN+rVV10 relaxation in VASP, with the learned potential PET-MAD choosing the steps, 19 runs (114 to 121 atoms): 159 to 746 s each on 32 vCPUs (AMD EPYC, Intel Xeon).", "r²SCAN+rVV10 relaxation of a molecule in VASP, with the learned potential PET-MAD choosing the steps, 4 runs (2 to 6 atoms): 79 to 136 s each on 8 vCPUs (AMD EPYC).", "r²SCAN+rVV10 single point of a molecule in VASP, after a rough start in RPBE, 6 runs (2 to 6 atoms): 41 to 126 s each on 8 vCPUs (AMD EPYC, Intel Xeon).", "relaxations with the learned potential PET-MAD and D3(BJ) (118 atoms): 1,255 s on 8 vCPUs (AMD EPYC).", "search for the step's paths with the learned potential PET-MAD and D3(BJ) (121 atoms): 5,158 s on 16 vCPUs (Intel Xeon).", "starts for a second search with the learned potential PET-MAD and D3(BJ) (121 atoms): 568 s on 8 vCPUs (AMD EPYC).", "searches for saddles and their ends with a learned potential, and not DFT (121 atoms): 61 s on one shared H100.", "r²SCAN+rVV10 search for saddles and their ends in VASP, with the learned potential PET-MAD choosing the steps, 2 runs (121 atoms): 4,206 to 6,940 s each on 32 vCPUs (AMD EPYC).", "first guesses at the step's saddles with the learned potential PET-MAD and D3(BJ) (121 atoms): 403 s on 16 vCPUs (AMD EPYC).", "relaxations with a learned potential, and not DFT (115 atoms): 31 s on one shared H100.", "checks of the proposed structures with the learned potential PET-MAD and D3(BJ) (121 atoms): 74 s on 8 vCPUs (Intel Xeon).", "rev-vdW-DF2 single point in VASP, after a rough start in RPBE, 8 runs (115 to 121 atoms): 147 to 219 s each on 16 vCPUs (AMD EPYC, Intel Xeon).", "RPBE single point in VASP, after a rough start in RPBE, 8 runs (115 to 121 atoms): 103 to 196 s each on 16 vCPUs (AMD EPYC, Intel Xeon).", "HSE06-D3(BJ) single point in VASP, after a rough start in RPBE, 8 runs (115 to 121 atoms): 206 to 506 s each on 32 vCPUs (AMD EPYC, Intel Xeon).", "rev-vdW-DF2 single point of a molecule in VASP, after a rough start in RPBE, 2 runs (3 to 6 atoms): 34 to 38 s each on 8 vCPUs (AMD EPYC, Intel Xeon).", "RPBE single point of a molecule in VASP, after a rough start in RPBE, 2 runs (3 to 6 atoms): 19 to 20 s each on 8 vCPUs (AMD EPYC, Intel Xeon).", "HSE06-D3(BJ) single point of a molecule in VASP, after a rough start in RPBE, 2 runs (3 to 6 atoms): 25 to 29 s each on 8 vCPUs (AMD EPYC, Intel Xeon).", "r²SCAN+rVV10 force constants by finite differences in VASP, 7 runs (115 to 121 atoms): 2,653 to 5,890 s each on 32 vCPUs (AMD EPYC, Intel Xeon).", "r²SCAN+rVV10 force constants by finite differences in VASP, 2 runs (3 to 6 atoms): 425 to 796 s each on 8 vCPUs (AMD EPYC, Intel Xeon)."]}